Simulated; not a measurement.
{"formula": "BeSe", "space_group": "F-43m", "property": "relaxed structure and ground state", "method": {"name": "B3LYP", "program": "dft", "in_general": "The crystal is relaxed with density functional theory in a plane-wave PAW code, using B3LYP, a hybrid functional that was fitted to molecules, with a fifth of exact exchange, with spin. DFT starts from a learned potential's guess (PET-MAD or PET-OMat) where that lies near the starting structure, and from the starting structure too where the guess goes far. A few collinear magnetic orders are tried wherever a moment survives, and the relaxation keeps the starting symmetry unless such an order lowers it. All this is at 0 K, for perfectly ordered crystals, without zero-point energy, spin–orbit coupling, a Hubbard U or long-range dispersion forces. Here r²SCAN relaxes each crystal first and searches its magnetic orders. B3LYP then relaxes it again on a coarser k-mesh, and its energy is corrected to the usual mesh by the change that r²SCAN shows between the two. In HSE06, where we tested it, that leaves an error of about 2 meV per atom in an insulator, and up to 20 in a metal. Where both functionals give a crystal no moments and a gap of over 0.15 eV, and r²SCAN shows that the coarser mesh displaces its structure, that is corrected in the same way."}, "values": {"volume_Å3_per_atom": 17.61, "density_g_per_cm3": 4.15, "formation_energy_eV_per_atom": -1.014, "band_gap_eV": 4.19, "least_direct_gap_eV": 5.7, "magnetic_order": "none"}, "structure": {"cell": {"a": 5.203}, "sites": [["Be", "4a", 0, 0, 0], ["Se", "4c", 0.25, 0.25, 0.25]], "relaxed_in": "B3LYP", "starting_structure": "a calculated one from the Materials Project", "before_relaxation": {"space_group": "F-43m", "cell": {"a": 5.168}, "sites": [["Be", "4a", 0, 0, 0], ["Se", "4c", 0.25, 0.25, 0.25]]}}, "notes_on_the_results": {"notes": ["Relaxed BeSe: space group F-43m, 2 atoms in the primitive cell, 17.61 Å³ per atom, 4.15 g/cm³", "Neighbours: Be has 4 Se at 2.25 Å [BeSe₄ tetrahedron]. Se has 4 Be at 2.25 Å. The shortest Be–Be distance is 3.68 Å.", "Formation energy: −1.014 eV per atom, from hcp Be (space group P6_3/mmc) and trigonal Se (space group P3_121).", "Magnetism: no moments.", "r²SCAN had relaxed the crystal to 17.20 Å³ per atom.", "Band gap (B3LYP): 4.19 eV, indirect, from Γ to X. The least direct gap is 5.70 eV, at Γ. On this structure r²SCAN's gap is 3.17 eV, and its least direct gap is 4.85 eV."]}, "run_times": {"this_calculation": ["r²SCAN single point, 4 runs (2 atoms): from 1 s (1,024 k-points) to 5 s (10×10×10 k-mesh) on 4 vCPUs, summing to 12 s.", "r²SCAN relaxation (2 atoms, 7×7×7 k-mesh, 3 steps): 3 s on 4 vCPUs (Intel Xeon).", "B3LYP relaxation (2 atoms, 5×5×5 k-mesh, 4 steps): 18 s on 16 vCPUs (AMD EPYC).", "r²SCAN single point with band energies, 2 runs (2 atoms, 6×6×6 k-mesh): 1 s (bands at 68 k-points) and 1 s (bands at 11 k-points) on 4 vCPUs (AMD EPYC).", "B3LYP single point with band energies (2 atoms, 5×5×5 k-mesh, bands at 2 k-points): 3 s on 16 vCPUs (AMD EPYC).", "Together these used 6.7 vCPU-minutes."]}}